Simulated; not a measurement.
{"formula": "Rb3Ho2TmTe6", "space_group": "C2/m", "property": "effective masses", "method": {"name": "r²SCAN+rVV10 without spin–orbit coupling or phonons, as the bare bands' conductivity masses, averaged over each edge's carriers at 300 K", "program": "Our DFT code and BoltzTraP2 26.3.1", "known_error": "We have no test with 4f electrons in the core, and in our tests against HSE06 with spin–orbit coupling, r²SCAN's mean masses were 8% off for the electrons of 12 semiconductors and 13% off for the holes of nine, which were mostly too light."}, "notes": ["A carrier's mass is the harmonic mean over directions.", "The distance to the next band is the least at one k-point, among the states within 0.1 eV of the edge.", "Spin–orbit coupling on its heavy atoms can change the masses markedly.", "Real 4f levels, which are left out, can lie within the gap, and then take the place of a band edge.", "Spin–orbit coupling splits a degenerate valence top, and can make the holes' density-of-states mass lighter.", "Coordinates of k are in the reciprocal axes of the conventional cell.", "The remaining notes are on the crystal's structure and ground state.", "Ho and Tm are calculated as trivalent, with their 4f electrons held in the core, so those moments and levels are left out. Their PAW files are pslibrary's, regenerated with an added f projector that was set by agreement with VASP.", "Tm's empty 4f level may really lie below the conduction band, and narrow the gap.", "The ground state leaves out spin–orbit coupling, which may narrow its gap.", "The gap in r²SCAN+rVV10 is typically 20 to 30% too narrow, by our tests."], "caution": "Some of these results are doubtful; see the notes after them.", "structure": {"cell": {"a": 7.706, "b": 13.347, "c": 8.811, "beta": 106.95}, "sites": [["Rb", "2a", 0, 0, 0], ["Rb", "4g", 0, 0.3326, 0], ["Ho", "4h", 0, 0.1666, 0.5], ["Tm", "2d", 0, 0.5, 0.5], ["Te", "4i", 0.2354, 0, 0.7003], ["Te", "8j", 0.2324, 0.3343, 0.7]], "relaxed_in": "r²SCAN+rVV10", "starting_structure": "a calculated one from the Alexandria database"}, "values": {"electron_mass_mₑ": 0.47, "electron_masses_by_direction_mₑ": {"along b": 0.41, "along a": 0.41, "normal to the ab plane": 0.71}, "electron_density_of_states_mass_mₑ": 1.3, "effective_density_of_conduction_states_at_300_K_per_cm3": 3.8e+19, "conduction_bottom_at": "zone-boundary point k = (0, 1, 0)", "distance_to_the_next_conduction_band_eV": 0.24, "hole_mass_mₑ": 0.52, "hole_masses_by_direction_mₑ": {"along b": 0.37, "along a": 0.37, "normal to the ab plane": 2.6}, "hole_density_of_states_mass_mₑ": 1.1, "effective_density_of_valence_states_at_300_K_per_cm3": 2.7e+19, "valence_top_at": "Γ", "distance_to_the_next_valence_band_eV": 0.0}, "ground_state": {"method": "r²SCAN+rVV10", "program": "our DFT code", "energy_above_hull_meV_per_atom": 0, "magnetic_order_without_4f_moments": "none"}, "notes_on_the_results": {"notes": ["Two bands meet at the valence top, to within 5 meV.", "HSE06 puts the conduction bottom at zone-boundary point k = (0.5, 0.5, −0.5), so the electrons' masses may differ from these."]}, "run_times": {"this_property": ["Our DFT code, r²SCAN+rVV10 single point with band energies, 6 runs (12 atoms, 3×3×3 k-mesh): from 20 s (bands at 46 k-points) to 34 s (bands at 320 k-points) on 16 vCPUs (Intel Xeon), summing to 2.6 min.", "BoltzTraP2, band interpolation and Boltzmann transport (12 atoms, 6 bands, 665 irreducible k-points): 24 s on 4 vCPUs (Intel Xeon).", "Together these used 44 vCPU-minutes."]}}